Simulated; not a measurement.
{"formula": "GdYF6", "space_group": "P-6", "property": "orbital make-up of the electronic states", "method": {"name": "r²SCAN, with Löwdin's projections of the states", "program": "our DFT code", "known_error": "In our tests on 61 crystals, our DFT code and VASP agreed within 0.05 eV on a centre and 1 point on a share nine times in ten, but another choice of orbitals often changes a share by 10 to 60% of itself, and typically moves a centre by 0.1 eV, or by 0.3 for an early metal's d and 0.7 for a metal's p."}, "notes": ["Our DFT code projects the states on free atoms' orbitals, made orthogonal by Löwdin's method, and our own script averages over energy, so counts and shares are approximate.", "A shell's centre is the mean energy of the middle 80% of its filled states, over all its element's atoms, and its marks are the means around their 10% and 90% points. Its count includes its share of the bonds, so a formally empty shell has one too.", "What a shell has below the lowest energy that is counted, as in the 2s bands of N, O and F, is left out, so its count can be short.", "r²SCAN puts Gd's filled 4f states about 3 eV too high, and its empty ones too low.", "Energies are from the valence-band top, and states are counted down to −12 eV. A shell may have gaps between its marks, so its centre is a mean and needn't be a level. Weight in a distant band can pull a mark far out, and the centre too.", "The shares of the highest filled and the lowest empty state are means over any states that are degenerate with them. Those within 0.3 eV can differ, since a flatter band nearby can outweigh that state.", "The rest of the states lies in shells that aren't named, such as most elements' outer s, or in no orbital, as between the atoms. Most metals' empty p shells aren't projected on, so their neighbours' counts and shares take in part of that weight.", "The d shells of Gd and Y are wide enough to take in part of the neighbours' states, so their weight in the filled states can be too high.", "These states are calculated without spin–orbit coupling, which would split Gd 4f.", "The remaining notes are on the crystal's structure and ground state.", "The gap of a halide in r²SCAN is typically 25 to 35% too narrow, by our tests.", "r²SCAN can choose the wrong magnetic order, or give one to a crystal that really has none."], "caution": "The crystal's structure or ground state is in some doubt; see the notes after the results.", "structure": {"cell": {"a": 5.922, "c": 3.618}, "sites": [["Gd", "1a", 0, 0, 0], ["Y", "1d", "1/3", "2/3", 0.5], ["F", "3j", 0.0738, 0.4232, 0], ["F", "3k", 0.2621, 0.2523, 0.5]], "relaxed_in": "r²SCAN", "starting_structure": "a calculated one from the Open Quantum Materials Database"}, "values": {"filled_shells": {"Gd 5d": {"electrons_per_atom": 0.9, "centre_eV": -2.39, "lower_mark_eV": -3.1, "upper_mark_eV": -1.0}, "Gd 4f": {"electrons_per_atom": 7.0, "centre_eV": -0.59, "lower_mark_eV": -1.5, "upper_mark_eV": -0.2}, "Y 4d": {"electrons_per_atom": 0.9, "centre_eV": -2.37, "lower_mark_eV": -3.1, "upper_mark_eV": -1.0}, "F 2p": {"electrons_per_atom": 5.6, "centre_eV": -1.52, "lower_mark_eV": -2.9, "upper_mark_eV": -0.4}}, "shares_within_0.3_eV_of_the_valence_band_top_percent": {"F 2p": 52, "Gd 4f": 47, "Gd 5d": 1, "the rest": 1}, "shares_within_0.3_eV_of_the_conduction_band_bottom_percent": {"Gd 4f": 98, "F 2p": 1}, "shares_of_the_highest_filled_state_percent": {"F 2p": 59, "Gd 4f": 40}, "shares_of_the_lowest_empty_state_percent": {"Gd 4f": 99, "the rest": 1}, "other_spins_edge_below_the_valence_band_top_eV": 0.21, "other_spins_edge_above_the_conduction_band_bottom_eV": 2.14, "top_and_bottom_have_opposite_spins": true}, "ground_state": {"method": "r²SCAN", "program": "our DFT code", "energy_above_hull_meV_per_atom": 21, "magnetic_order": "ferromagnetic", "kind_of_order_is_decided_in_this_method": false}, "notes_on_the_results": {"notes": ["The remaining notes are on the crystal's structure and ground state.", "The magnetic order is undecided, since the lowest states are too close to rank with confidence.", "The gap depends on the order: in r²SCAN and on the same k-points, another state, with opposed spins and no net moment, has a gap that is 0.18 eV wider."]}, "run_times": {"this_property": ["Our DFT code, r²SCAN single point with density of states (8 atoms, 175 k-points, 1,815-point k-mesh for the density of states, spin-polarised): 42 s on 16 vCPUs (Intel Xeon)."]}}